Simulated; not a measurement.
{"formula": "Ta2Nb3In", "space_group": "P4/mmm", "property": "optical response and colour of a metal", "method": {"name": "r²SCAN", "program": "dft", "known_error": "In our tests on 21 metals, its reflectance near 633 nm missed the measured one by 4 percentage points in the median, but by 19 to 28 in copper, TiN and AuAl₂, and in an earlier test by 38 in VN."}, "notes": ["The spectrum is that of independent particles, without local fields or spin–orbit coupling. The free electrons' damping isn't calculated, but taken as 0.1 eV. The transitions between bands are smeared by 0.1 eV, and their lifetimes, which would smooth peaks and dips, are left out.", "A reflectance is a flat surface's at normal incidence, and the colour is that of its mirror reflection in daylight. They and ε are means over polarisations. The film is free-standing and has that mean ε, and the sunlight is AM1.5G. The sphere is far smaller than the wavelength, and a value for a range is a mean over photon energy.", "The lowest plasmon is taken as the first energy at which ε₁ rises through zero with an ε₂ under 2, or under 5 if that zero is sharp. The strongest peak of energy loss can lie far higher. Over 8 eV ε₁ often grazes zero, so the plasmon can be many eV wide, and another zero could have counted. Its energy hasn't been tested against measurement."], "structure": {"cell": {"a": 3.413, "c": 9.554}, "sites": [["Ta", "2g", 0, 0, 0.1685], ["Nb", "1c", 0.5, 0.5, 0], ["Nb", "2h", 0.5, 0.5, 0.3232], ["In", "1b", 0, 0, 0.5]], "relaxed_in": "r²SCAN", "starting_structure": "a calculated one from the Alexandria database"}, "values": {"unscreened_plasma_energy_of_free_electrons_eV": 4.44, "least_unscreened_plasma_energy_over_polarisations_eV": 3.38, "polarisation_of_plasmon_and_onset": "across c", "lowest_plasmon_eV": 19.91, "interband_onset_eV": null, "reflectance_percent": {"450 nm": 55, "550 nm": 57, "633 nm": 59, "650 nm": 59}, "permittivity_at_633_nm": {"ε1": -2.7, "ε2": 25}, "interband_ε2": {"0.5 eV": 71, "0.75 eV": 60, "1 eV": 55, "1.25 eV": 41, "1.5 eV": 32, "2 eV": 24, "3 eV": 14, "5 eV": 15}, "plasmonic_quality_−ε1/ε2_at_633_nm": 0.11, "colour_CIELAB": {"L*": 80, "a*": 1, "b*": 2, "C*": 2}, "sunlight_absorbed_by_an_opaque_piece_percent": 38, "daylight_through_a_10_nm_film_percent": 20, "width_of_hyperbolic_range_eV": 0.0, "absorption_of_a_small_sphere_in_water_um2_per_um3": {"400 to 700 nm": 14, "700 to 1350 nm": 4.1}, "mean_interband_ε2_from_800_to_2500_nm": 51}, "ground_state": {"method": "r²SCAN", "program": "dft", "energy_above_hull_meV_per_atom": 29, "magnetic_order": "none"}, "notes_on_the_results": {"notes": ["The free electrons' plasma energy is 4.44 eV (4.9 across c and 3.4 along c). The plasmon is given for light polarised across c, where the crystal conducts best. That polarisation's ε₁ first rises through zero at 2.47 eV, but with an ε₂ of 19 that is too damped to count as a plasmon. The lowest zero that is sharp, or has little loss, is the plasmon at 19.91 eV.", "For light polarised across c, the ε₂ of the transitions between bands is already over 1 at 0.3 eV, the lowest energy that is looked at, so no onset is given. A clear window, in which it stays under 1 just above the plasmon, is looked for only where the plasmon lies under 5 eV.", "At 633 nm, depending on the polarisation, it reflects 57% across c and 63% along c, a contrast of 6 points.", "The absorption of a small sphere of it in water has no strong, clear peak between 0.5 and 5 eV, but rises to 36 μm² per μm³ by 5 eV. The sphere's plasmon needs ε₁ near −3.5 and a small ε₂.", "From 4.11 eV to 4.85 eV, ε₁ is negative for one polarisation and positive for another, and that is the widest of several such stretches. But to count as hyperbolic it has to be larger in size than ε₂ in both, and no such range is 0.05 eV wide. Within that stretch it comes nearest at 4.64 eV, where ε is −2.5 + 14i across c and 3.1 + 17i along c."]}, "run_times": {"this_property": ["r²SCAN single point with independent-particle optics (6 atoms, 486 k-points, 98 bands, k·p interpolation between the k-points): 50 s on 4 vCPUs (AMD EPYC)."]}}